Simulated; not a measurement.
{"formula": "HoMoB4", "space_group": "Pbam", "property": "point defect", "of": {"defect": "Mo vacancy"}, "method": {"name": "HSE06 supercell at one k-point, with the atoms held where r²SCAN left them after a search in PBEsol, and corrected for its size", "program": "VASP 6.6.1, with our DFT code for the band gap and the permittivities, and pydefect 0.10.1 for the correction"}, "notes": ["Charges from +4 to −4 were calculated, in a supercell of 96 atoms whose images lie 9.4 Å apart. There, at one mean-value k-point, away from Γ, VASP relaxed 23 defect structures with PBEsol, and then, with r²SCAN, the best at each charge that the defect held. A relaxation stops, often at its first step in the second functional, once it is predicted to gain under 4 meV more in the first or 8 meV in the second, and that gain is counted. One that runs out of steps may have up to 50 meV left. The size correction (after Kumagai and Oba) uses a static permittivity of 29 to 35 by axis, from our DFT code's perturbation theory with r²SCAN. That functional gives this crystal a direct gap of only 0.46 eV, so the permittivity is a rough one, from a coarse k-mesh that avoids the points of high symmetry.", "The remaining notes are on the crystal's structure and ground state.", "Ho is calculated as trivalent, with its 4f electrons held in the core, so their moment and levels are left out. Its PAW file is pslibrary's, regenerated with an added f projector that was set by agreement with VASP.", "In an intermetallic compound, boride, carbide or silicide of a transition metal, the gap in r²SCAN can be too wide as well as too narrow."], "caution": "Some of these results are doubtful; see the notes after them.", "structure": {"cell": {"a": 6.003, "b": 11.597, "c": 3.609}, "sites": [["Ho", "4g", 0.1274, 0.1494, 0], ["Mo", "4g", 0.129, 0.4168, 0], ["B", "4h", 0.0238, 0.6937, 0.5], ["B", "4h", 0.1142, 0.5476, 0.5], ["B", "4h", 0.1333, 0.9682, 0.5], ["B", "4h", 0.2132, 0.8139, 0.5]], "relaxed_in": "r²SCAN", "starting_structure": "a calculated one from the Materials Project"}, "values": {"host_band_gap_eV": 0.51}, "ground_state": {"method": "r²SCAN", "program": "our DFT code", "energy_above_hull_meV_per_atom": 0, "magnetic_order_without_4f_moments": "none"}, "notes_on_the_results": {"notes": ["VASP then ran HSE06 on five of the defect's structures and on the perfect cell, with the atoms held. Those are the states that were stable in r²SCAN or might become so, and the hybrid hasn't tested any other charge. The valence-band top is the perfect cell's highest level, moved by r²SCAN's step from its k-point to the true top, and the gap of 0.5 eV is HSE06's by our DFT code. The 4f electrons of Ho are held in the core, so any band edge, level or trapping that they would bring is left out.", "A carrier is widely spread in the hybrid. In so small a cell its exchange with itself and the size correction then make its level too deep, so that isn't settled. In our tests such acceptors came out 0.15 to 0.35 eV deeper than measured.", "A charge of +1 isn't counted, since its last carriers are probably the band's own, which only so small a cell holds near the defect.", "As the Fermi level rises through the gap, the defect's charge seems to go from +1 to 0, then −1, then −2. (+1/0) isn't settled, and came out 0.03 eV above the valence-band top and 0.48 eV below the conduction-band bottom. (0/−1) isn't settled, and came out 0.16 eV above the valence-band top and 0.34 eV below the conduction-band bottom. (−1/−2) isn't settled, and came out 0.40 eV above the valence-band top and 0.10 eV below the conduction-band bottom.", "Counting from the valence-band top, the study from r²SCAN's energies, in the same gap, has (0/−1) not settled; (−1/−2) at 0.10 eV.", "At a charge of 0, its 10 nearest B (at first 2.36 to 2.40 Å away) move by under 0.05 Å on average, and its nearest Mo (at first 2.47 Å away) moves about 0.1 Å inwards. At a charge of −1, with one unpaired electron, its 10 nearest B (at first 2.36 to 2.40 Å away) move by under 0.05 Å on average, and its nearest Mo (at first 2.47 Å away) moves about 0.1 Å inwards. At a charge of +1, with one unpaired electron, its 10 nearest B (at first 2.36 to 2.40 Å away) move by under 0.05 Å on average, and its nearest Mo (at first 2.47 Å away) moves about 0.1 Å inwards. At a charge of −2, its 10 nearest B (at first 2.36 to 2.40 Å away) move by under 0.05 Å on average, and its nearest Mo (at first 2.47 Å away) moves about 0.1 Å inwards.", "At a charge of +1 a carrier has a wide orbital, which in so small a cell gains up to 0.13 eV too much by exchange with itself, so it may be bound that much less.", "At a charge of −1 the host's own atoms have taken moments in the hybrid, which the runs without spin lack. That can make it far too stable, so these levels and energies can't be trusted. That near the conduction-band bottom, and at so high a charge, (−1/−2) may not lie in the gap at all, given the error of the correction for the cell's size."], "on_the_method": {"known_error": "This sort of defect wasn't checked systematically, but donors' levels deeper than 0.1 eV were 0.3 eV from measured ones on average, and anion vacancies' 0.5 eV."}}, "run_times": {"this_property": ["Our DFT code, r²SCAN single point (24 atoms, 32 k-points): 18 s on 4 vCPUs (Intel Xeon).", "Our DFT code, HSE06 single point with band energies (24 atoms, 64 k-points, bands at 6 k-points): 5.6 min on 16 vCPUs (Intel Xeon).", "Our DFT code, r²SCAN single point with band energies (24 atoms, 72 k-points, bands at 4 k-points): 20 s on 4 vCPUs (Intel Xeon).", "Our DFT code, r²SCAN DFPT permittivity and Born charges with their ground state (24 atoms, 30 k-points): 70 s on 16 vCPUs (AMD EPYC).", "Our DFT code, r²SCAN DFPT Γ-point phonons with their ground state (24 atoms, 30 k-points): 23 min on 16 vCPUs (Intel Xeon).", "pydefect, finite-size charge corrections, 36 runs: 2 to 4 s each on 4 vCPUs, summing to 98 s.", "Its runs, timed or not, include those on the perfect crystal, and the semilocal search for the defect's structures."]}}